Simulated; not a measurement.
{"material": "amorphous Mg₂Ta₂O₇ on 4H-SiC", "family": "amorphous insulators on GaN and silicon carbide", "design": {"channel": "4H-SiC", "host": "Ta", "guest": "Mg", "share": 0.5, "nitrogen": 0}, "what": "one periodic stack of amorphous Mg₂Ta₂O₇ and 4H-SiC(0001), with two interfaces", "formula": "Mg18Ta18C120H24O75Si120", "method": "Quenched from the melt with the learned potential PET-MAD, and partly relaxed in r²SCAN with the channel's inner planes held. The barriers use this stack's line-up, HSE06 edges for the channel, and dielectric-dependent PBE0 edges for the vibrating glass. The channel is two mirrored halves, whose backs are capped with hydrogen and face each other across a gap.", "check_against_measurements": {"summary": "Barriers for holes were compared with 18 photoemission values from three groups, mostly of simple oxides on GaN. A change of insulator within one group's values was 0.63 eV off, against 1.03 eV for predicting no change, but among the metal oxides alone it was hardly better than predicting no change. Barriers for electrons failed the same check (1.6 eV off, no better than no change), and oxynitrides, the interface's own dipole and the other properties are unchecked.", "properties": {"barrier for holes": {"bar": "missed, with an error in a change of 0.63 eV, where 0.5 was allowed and predicting no change gives 1.03", "least_change_taken_as_resolved": "0.65 eV"}}, "failed": {"barrier for electrons": "an error in a change of 1.63 eV, against a bar of 0.50 and 1.60 for predicting no change"}}, "known_limit": "Against 12 measured cases on GaN and SiC, ten of this method's conduction edges were within about 0.8 eV, as often high as low. MgO's was about 3 eV too low, and that of an oxide of Al and Ti 1.5 eV too high. So a change in the barrier for electrons between insulators was no better than predicting none.", "caveats": ["By our own rule, a cell is partly crystallised if its cations' strongest Bragg peak is over half a perfect crystal's. Glassy ones have 0.15 to 0.4 of it, and some lie between.", "The hybrid's gaps of these glasses can miss those of real films by about 2 eV either way. Silica's is 9.9 eV against a measured 8.9 (Afanas'ev and Stesmans, 2000), and MgO's barriers on GaN are 2.3 eV for holes and 0.1 for electrons, against a measured 1.2 and 2.8 (Supardan and colleagues, 2019)."], "quench_ps": 13.8, "partly_crystallised": false, "strongest_bragg_peak_of_the_cations": 0.242, "barriers_ev": {"electrons": 0.838, "holes": 2.318}, "r2scan_gap_at_one_k_point_ev": 2.343, "largest_force_left_ev_angstrom": 0.064, "structure_from_learned_potential": {"lattice_angstrom": [[9.228, 5.328, 0.0], [-9.228, 5.328, 0.0], [0.0, 0.0, 44.971]], "sites_fractional": [["Si", 0.9938, 0.5017, 0.6094], ["Si", 0.1597, 0.8301, 0.6093], ["Si", 0.9947, 0.0013, 0.6084], ["Si", 0.1629, 0.3328, 0.6113], ["Si", 0.3275, 0.6659, 0.611], ["Si", 0.3259, 0.1641, 0.6123], ["Si", 0.4989, 0.4988, 0.6086], ["Si", 0.6632, 0.8293, 0.6094], ["Si", 0.4988, 0.0027, 0.6108], ["Si", 0.6614, 0.3298, 0.6104], ["Si", 0.8293, 0.6688, 0.6064], ["Si", 0.8275, 0.1642, 0.6096], ["C", 0.1628, 0.6656, 0.5951], ["C", 0.3299, 0.9984, 0.5969], ["C", 0.1629, 0.1675, 0.5958], ["C", 0.3301, 0.4999, 0.5967], ["C", 0.4966, 0.8331, 0.5972], ["C", 0.4952, 0.3294, 0.5964], ["C", 0.6623, 0.6661, 0.5938], ["C", 0.8273, 0.9983, 0.5951], ["C", 0.6634, 0.1658, 0.5955], ["C", 0.8269, 0.4984, 0.5953], ["C", 0.9981, 0.8357, 0.5946], ["C", 0.9957, 0.333, 0.5967], ["Si", 0.1663, 0.6665, 0.5535], ["Si", 0.3328, 0.9999, 0.5543], ["Si", 0.1665, 0.1673, 0.5539], ["Si", 0.3324, 0.4998, 0.5541], ["Si", 0.4992, 0.8333, 0.5542], ["Si", 0.4989, 0.3321, 0.554], ["Si", 0.6657, 0.6667, 0.5526], ["Si", 0.8321, 0.9998, 0.5533], ["Si", 0.6659, 0.1664, 0.5535], ["Si", 0.8319, 0.4991, 0.5533], ["Si", 0.0004, 0.8343, 0.5529], ["Si", 0.9994, 0.3331, 0.5541], ["C", 0.1667, 0.5, 0.5395], ["C", 0.3333, 0.8333, 0.5395], ["C", 0.1667, 1.0, 0.5395], ["C", 0.3333, 0.3333, 0.5395], ["C", 0.5, 0.6667, 0.5395], ["C", 0.5, 0.1667, 0.5395], ["C", 0.6667, 0.5, 0.5395], ["C", 0.8333, 0.8333, 0.5395], ["C", 0.6667, 1.0, 0.5395], ["C", 0.8333, 0.3333, 0.5395], ["C", 0.0, 0.6667, 0.5395], ["C", 0.0, 0.1667, 0.5395], ["Si", 0.1667, 0.5, 0.4974], ["Si", 0.3333, 0.8333, 0.4974], ["Si", 0.1667, 1.0, 0.4974], ["Si", 0.3333, 0.3333, 0.4974], ["Si", 0.5, 0.6667, 0.4974], ["Si", 0.5, 0.1667, 0.4974], ["Si", 0.6667, 0.5, 0.4974], ["Si", 0.8333, 0.8333, 0.4974], ["Si", 0.6667, 1.0, 0.4974], ["Si", 0.8333, 0.3333, 0.4974], ["Si", 0.0, 0.6667, 0.4974], ["Si", 0.0, 0.1667, 0.4974], ["C", 0.1667, 0.6667, 0.4834], ["C", 0.3333, 0.0, 0.4834], ["C", 0.1667, 0.1667, 0.4834], ["C", 0.3333, 0.5, 0.4834], ["C", 0.5, 0.8333, 0.4834], ["C", 0.5, 0.3333, 0.4834], ["C", 0.6667, 0.6667, 0.4834], ["C", 0.8333, 0.0, 0.4834], ["C", 0.6667, 0.1667, 0.4834], ["C", 0.8333, 0.5, 0.4834], ["C", 0.0, 0.8333, 0.4834], ["C", 0.0, 0.3333, 0.4834], ["Si", 0.1667, 0.6667, 0.4414], ["Si", 0.3333, 0.0, 0.4414], ["Si", 0.1667, 0.1667, 0.4414], ["Si", 0.3333, 0.5, 0.4414], ["Si", 0.5, 0.8333, 0.4414], ["Si", 0.5, 0.3333, 0.4414], ["Si", 0.6667, 0.6667, 0.4414], ["Si", 0.8333, 0.0, 0.4414], ["Si", 0.6667, 0.1667, 0.4414], ["Si", 0.8333, 0.5, 0.4414], ["Si", 0.0, 0.8333, 0.4414], ["Si", 0.0, 0.3333, 0.4414], ["C", 1.0, 0.5, 0.4275], ["C", 0.1667, 0.8333, 0.4275], ["C", 0.0, 0.0, 0.4275], ["C", 0.1667, 0.3333, 0.4275], ["C", 0.3333, 0.6667, 0.4275], ["C", 0.3333, 0.1667, 0.4275], ["C", 0.5, 0.5, 0.4275], ["C", 0.6667, 0.8333, 0.4275], ["C", 0.5, 1.0, 0.4275], ["C", 0.6667, 0.3333, 0.4275], ["C", 0.8333, 0.6667, 0.4275], ["C", 0.8333, 0.1667, 0.4275], ["Si", 1.0, 0.5, 0.3854], ["Si", 0.1667, 0.8333, 0.3854], ["Si", 0.0, 0.0, 0.3854], ["Si", 0.1667, 0.3333, 0.3854], ["Si", 0.3333, 0.6667, 0.3854], ["Si", 0.3333, 0.1667, 0.3854], ["Si", 0.5, 0.5, 0.3854], ["Si", 0.6667, 0.8333, 0.3854], ["Si", 0.5, 1.0, 0.3854], ["Si", 0.6667, 0.3333, 0.3854], ["Si", 0.8333, 0.6667, 0.3854], ["Si", 0.8333, 0.1667, 0.3854], ["C", 0.1667, 0.6667, 0.3714], ["C", 0.3333, 0.0, 0.3714], ["C", 0.1667, 0.1667, 0.3714], ["C", 0.3333, 0.5, 0.3714], ["C", 0.5, 0.8333, 0.3714], ["C", 0.5, 0.3333, 0.3714], ["C", 0.6667, 0.6667, 0.3714], ["C", 0.8333, 0.0, 0.3714], ["C", 0.6667, 0.1667, 0.3714], ["C", 0.8333, 0.5, 0.3714], ["C", 0.0, 0.8333, 0.3714], ["C", 0.0, 0.3333, 0.3714], ["H", 0.1667, 0.6667, 0.3476], ["H", 0.3333, 0.0, 0.3476], ["H", 0.1667, 0.1667, 0.3476], ["H", 0.3333, 0.5, 0.3476], ["H", 0.5, 0.8333, 0.3476], ["H", 0.5, 0.3333, 0.3476], ["H", 0.6667, 0.6667, 0.3476], ["H", 0.8333, 0.0, 0.3476], ["H", 0.6667, 0.1667, 0.3476], ["H", 0.8333, 0.5, 0.3476], ["H", 0.0, 0.8333, 0.3476], ["H", 0.0, 0.3333, 0.3476], ["Si", 0.0056, 0.5086, 0.9983], ["Si", 0.1677, 0.8405, 0.0005], ["Si", 0.0019, 0.0053, 0.0024], ["Si", 0.167, 0.3394, 0.9989], ["Si", 0.3362, 0.6771, 0.9985], ["Si", 0.3371, 0.1727, 0.0003], ["Si", 0.5043, 0.5056, 0.0013], ["Si", 0.6684, 0.8349, 0.0007], ["Si", 0.505, 0.0074, 0.9994], ["Si", 0.6728, 0.3362, 0.9988], ["Si", 0.8369, 0.6721, 0.0011], ["Si", 0.8339, 0.1688, 0.0002], ["C", 0.1689, 0.6727, 0.0135], ["C", 0.3369, 0.005, 0.0134], ["C", 0.17, 0.1739, 0.0139], ["C", 0.3353, 0.5065, 0.0128], ["C", 0.5031, 0.8397, 0.0136], ["C", 0.5056, 0.3381, 0.0136], ["C", 0.6702, 0.67, 0.0148], ["C", 0.8338, 0.0032, 0.0144], ["C", 0.6689, 0.1706, 0.0141], ["C", 0.8372, 0.5044, 0.013], ["C", 0.0016, 0.8373, 0.0151], ["C", 0.001, 0.3386, 0.0128], ["Si", 0.167, 0.6674, 0.0557], ["Si", 0.3342, 0.0006, 0.0559], ["Si", 0.1675, 0.1684, 0.056], ["Si", 0.3333, 0.5012, 0.0555], ["Si", 0.5002, 0.8345, 0.0558], ["Si", 0.5013, 0.334, 0.0559], ["Si", 0.6673, 0.6671, 0.0565], ["Si", 0.833, 0.0006, 0.0563], ["Si", 0.6668, 0.1672, 0.056], ["Si", 0.834, 0.5004, 0.0557], ["Si", 0.0002, 0.8335, 0.0566], ["Si", 0.0002, 0.3345, 0.0555], ["C", 0.1667, 0.5, 0.0699], ["C", 0.3333, 0.8333, 0.0699], ["C", 0.1667, 1.0, 0.0699], ["C", 0.3333, 0.3333, 0.0699], ["C", 0.5, 0.6667, 0.0699], ["C", 0.5, 0.1667, 0.0699], ["C", 0.6667, 0.5, 0.0699], ["C", 0.8333, 0.8333, 0.0699], ["C", 0.6667, 1.0, 0.0699], ["C", 0.8333, 0.3333, 0.0699], ["C", 0.0, 0.6667, 0.0699], ["C", 0.0, 0.1667, 0.0699], ["Si", 0.1667, 0.5, 0.112], ["Si", 0.3333, 0.8333, 0.112], ["Si", 0.1667, 1.0, 0.112], ["Si", 0.3333, 0.3333, 0.112], ["Si", 0.5, 0.6667, 0.112], ["Si", 0.5, 0.1667, 0.112], ["Si", 0.6667, 0.5, 0.112], ["Si", 0.8333, 0.8333, 0.112], ["Si", 0.6667, 1.0, 0.112], ["Si", 0.8333, 0.3333, 0.112], ["Si", 0.0, 0.6667, 0.112], ["Si", 0.0, 0.1667, 0.112], ["C", 0.1667, 0.6667, 0.126], ["C", 0.3333, 0.0, 0.126], ["C", 0.1667, 0.1667, 0.126], ["C", 0.3333, 0.5, 0.126], ["C", 0.5, 0.8333, 0.126], ["C", 0.5, 0.3333, 0.126], ["C", 0.6667, 0.6667, 0.126], ["C", 0.8333, 0.0, 0.126], ["C", 0.6667, 0.1667, 0.126], ["C", 0.8333, 0.5, 0.126], ["C", 0.0, 0.8333, 0.126], ["C", 0.0, 0.3333, 0.126], ["Si", 0.1667, 0.6667, 0.168], ["Si", 0.3333, 0.0, 0.168], ["Si", 0.1667, 0.1667, 0.168], ["Si", 0.3333, 0.5, 0.168], ["Si", 0.5, 0.8333, 0.168], ["Si", 0.5, 0.3333, 0.168], ["Si", 0.6667, 0.6667, 0.168], ["Si", 0.8333, 0.0, 0.168], ["Si", 0.6667, 0.1667, 0.168], ["Si", 0.8333, 0.5, 0.168], ["Si", 0.0, 0.8333, 0.168], ["Si", 0.0, 0.3333, 0.168], ["C", 1.0, 0.5, 0.1818], ["C", 0.1667, 0.8333, 0.1818], ["C", 0.0, 0.0, 0.1818], ["C", 0.1667, 0.3333, 0.1818], ["C", 0.3333, 0.6667, 0.1818], ["C", 0.3333, 0.1667, 0.1818], ["C", 0.5, 0.5, 0.1818], ["C", 0.6667, 0.8333, 0.1818], ["C", 0.5, 1.0, 0.1818], ["C", 0.6667, 0.3333, 0.1818], ["C", 0.8333, 0.6667, 0.1818], ["C", 0.8333, 0.1667, 0.1818], ["Si", 1.0, 0.5, 0.224], ["Si", 0.1667, 0.8333, 0.224], ["Si", 0.0, 0.0, 0.224], ["Si", 0.1667, 0.3333, 0.224], ["Si", 0.3333, 0.6667, 0.224], ["Si", 0.3333, 0.1667, 0.224], ["Si", 0.5, 0.5, 0.224], ["Si", 0.6667, 0.8333, 0.224], ["Si", 0.5, 1.0, 0.224], ["Si", 0.6667, 0.3333, 0.224], ["Si", 0.8333, 0.6667, 0.224], ["Si", 0.8333, 0.1667, 0.224], ["C", 0.1667, 0.6667, 0.238], ["C", 0.3333, 0.0, 0.238], ["C", 0.1667, 0.1667, 0.238], ["C", 0.3333, 0.5, 0.238], ["C", 0.5, 0.8333, 0.238], ["C", 0.5, 0.3333, 0.238], ["C", 0.6667, 0.6667, 0.238], ["C", 0.8333, 0.0, 0.238], ["C", 0.6667, 0.1667, 0.238], ["C", 0.8333, 0.5, 0.238], ["C", 0.0, 0.8333, 0.238], ["C", 0.0, 0.3333, 0.238], ["H", 0.1667, 0.6667, 0.2618], ["H", 0.3333, 0.0, 0.2618], ["H", 0.1667, 0.1667, 0.2618], ["H", 0.3333, 0.5, 0.2618], ["H", 0.5, 0.8333, 0.2618], ["H", 0.5, 0.3333, 0.2618], ["H", 0.6667, 0.6667, 0.2618], ["H", 0.8333, 0.0, 0.2618], ["H", 0.6667, 0.1667, 0.2618], ["H", 0.8333, 0.5, 0.2618], ["H", 0.0, 0.8333, 0.2618], ["H", 0.0, 0.3333, 0.2618], ["Ta", 0.6228, 0.241, 0.8023], ["Mg", 0.3691, 0.062, 0.9358], ["O", 0.7665, 0.8207, 0.6965], ["O", 0.2058, 0.7745, 0.8567], ["O", 0.6575, 0.8138, 0.9648], ["O", 0.1507, 0.4321, 0.7109], ["O", 0.7231, 0.6056, 0.8109], ["O", 0.3151, 0.6693, 0.6475], ["O", 0.9972, 0.9952, 0.9665], ["O", 0.8265, 0.5274, 0.8636], ["O", 0.8646, 0.3386, 0.916], ["Mg", 0.6486, 0.8369, 0.8838], ["O", 0.7758, 0.9056, 0.7601], ["Ta", 0.5918, 0.7215, 0.7654], ["O", 0.3122, 0.325, 0.9042], ["O", 0.4967, 0.8187, 0.7473], ["Mg", 0.0652, 0.4041, 0.9334], ["O", 0.4773, 0.2786, 0.7903], ["O", 0.2941, 0.0946, 0.8649], ["O", 0.7057, 0.7254, 0.8597], ["O", 0.5111, 0.5091, 0.9643], ["O", 0.0989, 0.5001, 0.8413], ["Ta", 0.2741, 0.6341, 0.8666], ["O", 0.3448, 0.5076, 0.8538], ["O", 0.9787, 0.5602, 0.7519], ["O", 0.6879, 0.0274, 0.6945], ["O", 0.9859, 0.0852, 0.6991], ["Mg", 0.1495, 0.4986, 0.6682], ["O", 0.8265, 0.3257, 0.6973], ["O", 0.8251, 0.8269, 0.9178], ["Mg", 0.3282, 0.8453, 0.6662], ["O", 0.5153, 0.0197, 0.9619], ["O", 0.0667, 0.6061, 0.6973], ["O", 0.5567, 0.1923, 0.9084], ["O", 0.6798, 0.5134, 0.9155], ["O", 0.1586, 0.3341, 0.6479], ["O", 0.4305, 0.513, 0.7631], ["O", 0.5019, 0.3897, 0.8527], ["Ta", 0.6559, 0.6532, 0.935], ["Ta", 0.649, 0.6359, 0.6753], ["Mg", 0.5434, 0.5897, 0.8336], ["O", 0.8337, 0.6824, 0.6424], ["O", 0.0018, 0.8668, 0.8632], ["Ta", 0.967, 0.674, 0.6733], ["O", 0.1442, 0.8141, 0.646], ["Mg", 0.1384, 0.9188, 0.7887], ["O", 0.6078, 0.0994, 0.7742], ["O", 0.6748, 0.8198, 0.6463], ["O", 0.5993, 0.1836, 0.8425], ["O", 0.5298, 0.6902, 0.9145], ["Mg", 0.5092, 0.0208, 0.8771], ["Ta", 0.059, 0.3264, 0.8232], ["O", 0.0171, 0.5243, 0.9613], ["Ta", 0.8272, 0.9954, 0.6743], ["Mg", 0.1932, 0.7159, 0.9358], ["O", 0.9997, 0.8115, 0.7573], ["Mg", 0.9134, 0.8932, 0.7296], ["O", 0.3089, 0.1582, 0.6477], ["O", 0.654, 0.0054, 0.9095], ["O", 0.501, 0.5792, 0.7011], ["O", 0.1589, 0.8503, 0.9639], ["Ta", 0.9757, 0.411, 0.7264], ["O", 0.1854, 0.1152, 0.7934], ["O", 0.6602, 0.3082, 0.6468], ["Mg", 0.5138, 0.8423, 0.9402], ["O", 0.1842, 0.366, 0.7915], ["Ta", 0.3106, 0.2883, 0.8655], ["O", 0.1168, 0.2315, 0.8505], ["Ta", 0.452, 0.9655, 0.739], ["O", 0.3296, 0.902, 0.9084], ["O", 0.5313, 0.1372, 0.7105], ["O", 0.3443, 0.1832, 0.9642], ["O", 0.158, 0.0163, 0.9165], ["O", 0.1987, 0.5717, 0.9048], ["Mg", 0.7979, 0.089, 0.7741], ["O", 0.9184, 0.2592, 0.7508], ["O", 0.5246, 0.5129, 0.6444], ["O", 0.5034, 0.0113, 0.648], ["O", 0.7837, 0.4144, 0.7921], ["O", 0.8391, 0.6775, 0.9635], ["Ta", 0.0016, 0.871, 0.9367], ["O", 0.6929, 0.331, 0.9624], ["Mg", 0.1247, 0.7705, 0.7297], ["Ta", 0.6566, 0.1782, 0.6778], ["O", 0.4611, 0.8074, 0.8665], ["O", 0.0325, 0.7306, 0.9139], ["O", 0.981, 0.0095, 0.6448], ["O", 0.8234, 0.1627, 0.9638], ["O", 0.0264, 0.8302, 0.6983], ["Ta", 0.8513, 0.6879, 0.8451], ["O", 0.337, 0.7013, 0.9626], ["O", 0.3003, 0.9309, 0.7633], ["O", 0.3215, 0.8576, 0.7088], ["O", 0.7192, 0.6346, 0.7546], ["O", 0.1687, 0.3459, 0.9622], ["Ta", 0.8592, 0.6228, 0.7773], ["O", 0.8709, 0.2011, 0.8123], ["O", 0.9905, 0.7375, 0.8104], ["O", 0.9918, 0.5153, 0.6455], ["O", 0.5583, 0.7339, 0.8038], ["Mg", 0.1537, 0.1614, 0.6689], ["Ta", 0.1756, 0.9004, 0.8807], ["Mg", 0.8505, 0.513, 0.9357], ["O", 0.7706, 0.5674, 0.6907], ["Mg", 0.3357, 0.3419, 0.9456], ["O", 0.2748, 0.2533, 0.7362], ["Ta", 0.7036, 0.1799, 0.9326], ["Mg", 0.3346, 0.4543, 0.7234], ["O", 0.8092, 0.1454, 0.6466], ["Ta", 0.3081, 0.2904, 0.7754], ["Mg", 0.6438, 0.3676, 0.8786]]}, "structure_after_r2scan": {"lattice_angstrom": [[9.228, 5.328, 0.0], [-9.228, 5.328, 0.0], [0.0, 0.0, 44.971]], "sites_fractional": [["Si", 0.9962, 0.4993, 0.6089], ["Si", 0.1613, 0.828, 0.6092], ["Si", 0.9958, 0.9987, 0.6081], ["Si", 0.1648, 0.3315, 0.6104], ["Si", 0.33, 0.6643, 0.6104], ["Si", 0.3279, 0.1628, 0.612], ["Si", 0.501, 0.4973, 0.6087], ["Si", 0.6651, 0.8267, 0.6095], ["Si", 0.5007, 0.0009, 0.6104], ["Si", 0.6637, 0.3276, 0.6105], ["Si", 0.8318, 0.6668, 0.6065], ["Si", 0.8287, 0.1613, 0.6096], ["C", 0.1645, 0.664, 0.5949], ["C", 0.3312, 0.9968, 0.597], ["C", 0.1642, 0.1655, 0.5956], ["C", 0.3326, 0.4986, 0.5964], ["C", 0.499, 0.8318, 0.597], ["C", 0.4974, 0.3282, 0.5965], ["C", 0.6646, 0.6642, 0.594], ["C", 0.8285, 0.9962, 0.5951], ["C", 0.6653, 0.1643, 0.5955], ["C", 0.8287, 0.4965, 0.5954], ["C", 0.9996, 0.8337, 0.5946], ["C", 0.9965, 0.3306, 0.5966], ["Si", 0.1666, 0.6663, 0.5534], ["Si", 0.333, 0.9994, 0.5542], ["Si", 0.1666, 0.1668, 0.5538], ["Si", 0.333, 0.4997, 0.554], ["Si", 0.4998, 0.8331, 0.5541], ["Si", 0.4994, 0.3319, 0.5541], ["Si", 0.6661, 0.6664, 0.5528], ["Si", 0.8321, 0.9994, 0.5533], ["Si", 0.6662, 0.1661, 0.5535], ["Si", 0.832, 0.4987, 0.5534], ["Si", 0.0006, 0.8339, 0.553], ["Si", 0.9993, 0.3326, 0.5539], ["C", 0.1667, 0.5, 0.5395], ["C", 0.3333, 0.8333, 0.5395], ["C", 0.1667, 1.0, 0.5395], ["C", 0.3333, 0.3333, 0.5395], ["C", 0.5, 0.6667, 0.5395], ["C", 0.5, 0.1667, 0.5395], ["C", 0.6667, 0.5, 0.5395], ["C", 0.8333, 0.8333, 0.5395], ["C", 0.6667, 1.0, 0.5395], ["C", 0.8333, 0.3333, 0.5395], ["C", 0.0, 0.6667, 0.5395], ["C", 0.0, 0.1667, 0.5395], ["Si", 0.1667, 0.5, 0.4974], ["Si", 0.3333, 0.8333, 0.4974], ["Si", 0.1667, 1.0, 0.4974], ["Si", 0.3333, 0.3333, 0.4974], ["Si", 0.5, 0.6667, 0.4974], ["Si", 0.5, 0.1667, 0.4974], ["Si", 0.6667, 0.5, 0.4974], ["Si", 0.8333, 0.8333, 0.4974], ["Si", 0.6667, 1.0, 0.4974], ["Si", 0.8333, 0.3333, 0.4974], ["Si", 0.0, 0.6667, 0.4974], ["Si", 0.0, 0.1667, 0.4974], ["C", 0.1667, 0.6667, 0.4834], ["C", 0.3333, 0.0, 0.4834], ["C", 0.1667, 0.1667, 0.4834], ["C", 0.3333, 0.5, 0.4834], ["C", 0.5, 0.8333, 0.4834], ["C", 0.5, 0.3333, 0.4834], ["C", 0.6667, 0.6667, 0.4834], ["C", 0.8333, 0.0, 0.4834], ["C", 0.6667, 0.1667, 0.4834], ["C", 0.8333, 0.5, 0.4834], ["C", 0.0, 0.8333, 0.4834], ["C", 0.0, 0.3333, 0.4834], ["Si", 0.1667, 0.6667, 0.4414], ["Si", 0.3333, 0.0, 0.4414], ["Si", 0.1667, 0.1667, 0.4414], ["Si", 0.3333, 0.5, 0.4414], ["Si", 0.5, 0.8333, 0.4414], ["Si", 0.5, 0.3333, 0.4414], ["Si", 0.6667, 0.6667, 0.4414], ["Si", 0.8333, 0.0, 0.4414], ["Si", 0.6667, 0.1667, 0.4414], ["Si", 0.8333, 0.5, 0.4414], ["Si", 0.0, 0.8333, 0.4414], ["Si", 0.0, 0.3333, 0.4414], ["C", 1.0, 0.5, 0.4275], ["C", 0.1667, 0.8333, 0.4275], ["C", 0.0, 0.0, 0.4275], ["C", 0.1667, 0.3333, 0.4275], ["C", 0.3333, 0.6667, 0.4275], ["C", 0.3333, 0.1667, 0.4275], ["C", 0.5, 0.5, 0.4275], ["C", 0.6667, 0.8333, 0.4275], ["C", 0.5, 1.0, 0.4275], ["C", 0.6667, 0.3333, 0.4275], ["C", 0.8333, 0.6667, 0.4275], ["C", 0.8333, 0.1667, 0.4275], ["Si", 1.0, 0.5, 0.3854], ["Si", 0.1667, 0.8333, 0.3854], ["Si", 0.0, 0.0, 0.3854], ["Si", 0.1667, 0.3333, 0.3854], ["Si", 0.3333, 0.6667, 0.3854], ["Si", 0.3333, 0.1667, 0.3854], ["Si", 0.5, 0.5, 0.3854], ["Si", 0.6667, 0.8333, 0.3854], ["Si", 0.5, 1.0, 0.3854], ["Si", 0.6667, 0.3333, 0.3854], ["Si", 0.8333, 0.6667, 0.3854], ["Si", 0.8333, 0.1667, 0.3854], ["C", 0.1667, 0.6667, 0.3714], ["C", 0.3333, 0.0, 0.3714], ["C", 0.1667, 0.1667, 0.3714], ["C", 0.3333, 0.5, 0.3714], ["C", 0.5, 0.8333, 0.3714], ["C", 0.5, 0.3333, 0.3714], ["C", 0.6667, 0.6667, 0.3714], ["C", 0.8333, 0.0, 0.3714], ["C", 0.6667, 0.1667, 0.3714], ["C", 0.8333, 0.5, 0.3714], ["C", 0.0, 0.8333, 0.3714], ["C", 0.0, 0.3333, 0.3714], ["H", 0.1667, 0.6667, 0.3476], ["H", 0.3333, 0.0, 0.3476], ["H", 0.1667, 0.1667, 0.3476], ["H", 0.3333, 0.5, 0.3476], ["H", 0.5, 0.8333, 0.3476], ["H", 0.5, 0.3333, 0.3476], ["H", 0.6667, 0.6667, 0.3476], ["H", 0.8333, 0.0, 0.3476], ["H", 0.6667, 0.1667, 0.3476], ["H", 0.8333, 0.5, 0.3476], ["H", 0.0, 0.8333, 0.3476], ["H", 0.0, 0.3333, 0.3476], ["Si", 0.0045, 0.5049, 0.9988], ["Si", 0.1662, 0.8366, 0.0008], ["Si", 0.0012, 0.0024, 0.0021], ["Si", 0.1669, 0.3357, 0.9987], ["Si", 0.3357, 0.6736, 0.9988], ["Si", 0.336, 0.169, 0.9999], ["Si", 0.5027, 0.5021, 0.001], ["Si", 0.6668, 0.8318, 0.0002], ["Si", 0.5045, 0.0043, 0.9993], ["Si", 0.6713, 0.3327, 0.9987], ["Si", 0.8354, 0.6687, 0.0013], ["Si", 0.8335, 0.1663, 0.9999], ["C", 0.1681, 0.6697, 0.0137], ["C", 0.336, 0.0019, 0.0133], ["C", 0.1692, 0.1705, 0.0138], ["C", 0.3345, 0.5034, 0.0128], ["C", 0.5026, 0.8371, 0.0136], ["C", 0.5042, 0.3351, 0.0134], ["C", 0.6687, 0.6673, 0.0146], ["C", 0.8331, 0.0005, 0.014], ["C", 0.6685, 0.1679, 0.014], ["C", 0.836, 0.5015, 0.013], ["C", 0.0004, 0.8348, 0.0151], ["C", 0.0008, 0.3355, 0.0128], ["Si", 0.1668, 0.6669, 0.0557], ["Si", 0.3341, 0.0002, 0.0557], ["Si", 0.1673, 0.1678, 0.0559], ["Si", 0.3332, 0.5006, 0.0554], ["Si", 0.5003, 0.8342, 0.0557], ["Si", 0.5011, 0.3335, 0.0557], ["Si", 0.667, 0.6666, 0.0564], ["Si", 0.8327, 1.0, 0.056], ["Si", 0.6667, 0.1667, 0.0559], ["Si", 0.8337, 0.4998, 0.0556], ["Si", 0.9999, 0.8331, 0.0566], ["Si", 0.0002, 0.3338, 0.0554], ["C", 0.1667, 0.5, 0.0699], ["C", 0.3333, 0.8333, 0.0699], ["C", 0.1667, 1.0, 0.0699], ["C", 0.3333, 0.3333, 0.0699], ["C", 0.5, 0.6667, 0.0699], ["C", 0.5, 0.1667, 0.0699], ["C", 0.6667, 0.5, 0.0699], ["C", 0.8333, 0.8333, 0.0699], ["C", 0.6667, 1.0, 0.0699], ["C", 0.8333, 0.3333, 0.0699], ["C", 0.0, 0.6667, 0.0699], ["C", 0.0, 0.1667, 0.0699], ["Si", 0.1667, 0.5, 0.112], ["Si", 0.3333, 0.8333, 0.112], ["Si", 0.1667, 1.0, 0.112], ["Si", 0.3333, 0.3333, 0.112], ["Si", 0.5, 0.6667, 0.112], ["Si", 0.5, 0.1667, 0.112], ["Si", 0.6667, 0.5, 0.112], ["Si", 0.8333, 0.8333, 0.112], ["Si", 0.6667, 1.0, 0.112], ["Si", 0.8333, 0.3333, 0.112], ["Si", 0.0, 0.6667, 0.112], ["Si", 0.0, 0.1667, 0.112], ["C", 0.1667, 0.6667, 0.126], ["C", 0.3333, 0.0, 0.126], ["C", 0.1667, 0.1667, 0.126], ["C", 0.3333, 0.5, 0.126], ["C", 0.5, 0.8333, 0.126], ["C", 0.5, 0.3333, 0.126], ["C", 0.6667, 0.6667, 0.126], ["C", 0.8333, 0.0, 0.126], ["C", 0.6667, 0.1667, 0.126], ["C", 0.8333, 0.5, 0.126], ["C", 0.0, 0.8333, 0.126], ["C", 0.0, 0.3333, 0.126], ["Si", 0.1667, 0.6667, 0.168], ["Si", 0.3333, 0.0, 0.168], ["Si", 0.1667, 0.1667, 0.168], ["Si", 0.3333, 0.5, 0.168], ["Si", 0.5, 0.8333, 0.168], ["Si", 0.5, 0.3333, 0.168], ["Si", 0.6667, 0.6667, 0.168], ["Si", 0.8333, 0.0, 0.168], ["Si", 0.6667, 0.1667, 0.168], ["Si", 0.8333, 0.5, 0.168], ["Si", 0.0, 0.8333, 0.168], ["Si", 0.0, 0.3333, 0.168], ["C", 1.0, 0.5, 0.1818], ["C", 0.1667, 0.8333, 0.1818], ["C", 0.0, 0.0, 0.1818], ["C", 0.1667, 0.3333, 0.1818], ["C", 0.3333, 0.6667, 0.1818], ["C", 0.3333, 0.1667, 0.1818], ["C", 0.5, 0.5, 0.1818], ["C", 0.6667, 0.8333, 0.1818], ["C", 0.5, 1.0, 0.1818], ["C", 0.6667, 0.3333, 0.1818], ["C", 0.8333, 0.6667, 0.1818], ["C", 0.8333, 0.1667, 0.1818], ["Si", 1.0, 0.5, 0.224], ["Si", 0.1667, 0.8333, 0.224], ["Si", 0.0, 0.0, 0.224], ["Si", 0.1667, 0.3333, 0.224], ["Si", 0.3333, 0.6667, 0.224], ["Si", 0.3333, 0.1667, 0.224], ["Si", 0.5, 0.5, 0.224], ["Si", 0.6667, 0.8333, 0.224], ["Si", 0.5, 1.0, 0.224], ["Si", 0.6667, 0.3333, 0.224], ["Si", 0.8333, 0.6667, 0.224], ["Si", 0.8333, 0.1667, 0.224], ["C", 0.1667, 0.6667, 0.238], ["C", 0.3333, 0.0, 0.238], ["C", 0.1667, 0.1667, 0.238], ["C", 0.3333, 0.5, 0.238], ["C", 0.5, 0.8333, 0.238], ["C", 0.5, 0.3333, 0.238], ["C", 0.6667, 0.6667, 0.238], ["C", 0.8333, 0.0, 0.238], ["C", 0.6667, 0.1667, 0.238], ["C", 0.8333, 0.5, 0.238], ["C", 0.0, 0.8333, 0.238], ["C", 0.0, 0.3333, 0.238], ["H", 0.1667, 0.6667, 0.2618], ["H", 0.3333, 0.0, 0.2618], ["H", 0.1667, 0.1667, 0.2618], ["H", 0.3333, 0.5, 0.2618], ["H", 0.5, 0.8333, 0.2618], ["H", 0.5, 0.3333, 0.2618], ["H", 0.6667, 0.6667, 0.2618], ["H", 0.8333, 0.0, 0.2618], ["H", 0.6667, 0.1667, 0.2618], ["H", 0.8333, 0.5, 0.2618], ["H", 0.0, 0.8333, 0.2618], ["H", 0.0, 0.3333, 0.2618], ["Ta", 0.6515, 0.2206, 0.8006], ["Mg", 0.3644, 0.0536, 0.935], ["O", 0.7813, 0.8162, 0.6965], ["O", 0.1984, 0.7436, 0.8579], ["O", 0.6532, 0.8091, 0.9642], ["O", 0.1719, 0.4261, 0.7105], ["O", 0.7323, 0.5945, 0.8093], ["O", 0.3198, 0.6675, 0.6468], ["O", 0.9977, 0.9914, 0.966], ["O", 0.8244, 0.5161, 0.8639], ["O", 0.8572, 0.331, 0.9158], ["Mg", 0.6466, 0.8259, 0.8823], ["O", 0.795, 0.8863, 0.762], ["Ta", 0.6086, 0.7059, 0.7663], ["O", 0.3343, 0.2962, 0.9035], ["O", 0.5158, 0.7979, 0.7463], ["Mg", 0.0526, 0.3871, 0.9347], ["O", 0.5111, 0.2609, 0.7867], ["O", 0.3084, 0.0594, 0.866], ["O", 0.7046, 0.7105, 0.8589], ["O", 0.5084, 0.5041, 0.964], ["O", 0.1068, 0.4792, 0.8422], ["Ta", 0.2775, 0.6108, 0.8684], ["O", 0.3511, 0.4908, 0.8554], ["O", 0.9944, 0.5427, 0.7517], ["O", 0.6837, 0.0119, 0.6947], ["O", 0.9946, 0.1009, 0.6968], ["Mg", 0.1621, 0.4971, 0.6679], ["O", 0.8376, 0.3106, 0.6976], ["O", 0.8257, 0.8197, 0.9176], ["Mg", 0.3343, 0.8423, 0.6656], ["O", 0.5157, 0.016, 0.9617], ["O", 0.0761, 0.5924, 0.6967], ["O", 0.5522, 0.1829, 0.908], ["O", 0.6777, 0.5086, 0.9159], ["O", 0.1618, 0.333, 0.6468], ["O", 0.4573, 0.4923, 0.7644], ["O", 0.5, 0.3622, 0.8503], ["Ta", 0.654, 0.6502, 0.9351], ["Ta", 0.6568, 0.6312, 0.675], ["Mg", 0.5428, 0.5698, 0.833], ["O", 0.8393, 0.6785, 0.6428], ["O", 0.0063, 0.8519, 0.8633], ["Ta", 0.9728, 0.6611, 0.6728], ["O", 0.1468, 0.8091, 0.6461], ["Mg", 0.1675, 0.9042, 0.7897], ["O", 0.6388, 0.0853, 0.771], ["O", 0.6785, 0.8146, 0.6465], ["O", 0.6061, 0.1489, 0.8393], ["O", 0.5267, 0.6821, 0.9138], ["Mg", 0.5023, 0.01, 0.8749], ["Ta", 0.078, 0.3086, 0.8245], ["O", 0.0147, 0.5168, 0.9617], ["Ta", 0.833, 0.991, 0.6749], ["Mg", 0.1868, 0.6982, 0.9376], ["O", 0.0284, 0.7961, 0.7587], ["Mg", 0.9064, 0.8372, 0.7315], ["O", 0.313, 0.1575, 0.6474], ["O", 0.6545, 0.999, 0.9091], ["O", 0.5154, 0.5696, 0.7027], ["O", 0.1534, 0.8409, 0.9642], ["Ta", 0.993, 0.3967, 0.7255], ["O", 0.2249, 0.1029, 0.7983], ["O", 0.6653, 0.3048, 0.6471], ["Mg", 0.5035, 0.835, 0.9386], ["O", 0.2147, 0.3487, 0.7951], ["Ta", 0.3143, 0.2467, 0.8651], ["O", 0.1229, 0.2065, 0.8531], ["Ta", 0.4756, 0.9514, 0.7373], ["O", 0.3279, 0.8804, 0.9109], ["O", 0.5378, 0.1271, 0.7102], ["O", 0.3415, 0.1759, 0.9638], ["O", 0.1556, 0.0011, 0.9154], ["O", 0.1957, 0.5499, 0.9064], ["Mg", 0.8262, 0.0763, 0.7727], ["O", 0.947, 0.2496, 0.7506], ["O", 0.527, 0.5102, 0.6446], ["O", 0.507, 0.0093, 0.6478], ["O", 0.8099, 0.4039, 0.7939], ["O", 0.837, 0.6722, 0.9637], ["Ta", 0.0016, 0.8641, 0.9373], ["O", 0.6901, 0.3263, 0.9623], ["Mg", 0.143, 0.7541, 0.729], ["Ta", 0.6628, 0.1715, 0.6772], ["O", 0.4572, 0.7928, 0.8665], ["O", 0.0286, 0.715, 0.9148], ["O", 0.9829, 0.0043, 0.6445], ["O", 0.8256, 0.1614, 0.9633], ["O", 0.0349, 0.8127, 0.6997], ["Ta", 0.8526, 0.6756, 0.8445], ["O", 0.3362, 0.695, 0.963], ["O", 0.3304, 0.9188, 0.7632], ["O", 0.3384, 0.8415, 0.7083], ["O", 0.7495, 0.6288, 0.7529], ["O", 0.1686, 0.3388, 0.962], ["Ta", 0.88, 0.6075, 0.7778], ["O", 0.8929, 0.1863, 0.8115], ["O", 0.0014, 0.7222, 0.8116], ["O", 0.9962, 0.511, 0.6452], ["O", 0.5621, 0.7181, 0.8039], ["Mg", 0.1562, 0.1625, 0.6669], ["Ta", 0.1694, 0.8655, 0.8821], ["Mg", 0.8465, 0.5049, 0.9368], ["O", 0.7769, 0.5584, 0.69], ["Mg", 0.3351, 0.3352, 0.9445], ["O", 0.2852, 0.2327, 0.7387], ["Ta", 0.6978, 0.1698, 0.9323], ["Mg", 0.3495, 0.4361, 0.7248], ["O", 0.809, 0.1385, 0.6468], ["Ta", 0.3374, 0.2738, 0.777], ["Mg", 0.6431, 0.3691, 0.8815]]}, "definitions": "The barrier for holes is the channel's valence edge less the insulator's, and that for electrons is the insulator's conduction edge less the channel's. By our own rule, the glass's valence edge passes over one filled level for every 20 anions, which in oxides usually puts it 0.2 to 0.7 eV under the highest, and with nitrogen can put it further. Its conduction edge passes over up to as many empty levels that are spread over fewer than ten atoms.", "run_times": ["r²SCAN and HSE06 on the channel's crystal (8 atoms): 8 s on 16 vCPUs (Intel Xeon).", "melt, quench and vibrations of the glass with PET-MAD, 6 runs (110 atoms): 1,496 to 3,610 s each on 4 vCPUs (AMD EPYC).", "r²SCAN relaxation of the glass in the DFT code, 6 runs (110 atoms): 138 to 618 s each on 16 vCPUs (AMD EPYC, Intel Xeon).", "levels of the glass in the DFT code, once with HSE06 and twice with dielectric-dependent PBE0, 6 runs (110 atoms): 251 to 332 s each on 16 vCPUs (AMD EPYC).", "melt and quench of the insulator on the channel with PET-MAD, 10 runs (279 atoms): 734 to 1,786 s each on 16 vCPUs (AMD EPYC, Intel Xeon).", "r²SCAN relaxation of the stack in the DFT code, 10 runs (375 atoms): 192 to 468 s each on 16 vCPUs (AMD EPYC, Intel Xeon)."]}